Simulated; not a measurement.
{"formula": "V2FeAl", "space_group": "I4/mmm", "property": "optical response and colour of a metal", "method": {"name": "r²SCAN", "program": "dft", "known_error": "In our tests on 21 metals, its reflectance near 633 nm missed the measured one by 4 percentage points in the median, but by 19 to 28 in copper, TiN and AuAl₂, and in an earlier test by 38 in VN."}, "notes": ["The spectrum is that of independent particles, without local fields or spin–orbit coupling. The free electrons' damping isn't calculated, but taken as 0.1 eV. The transitions between bands are smeared by 0.1 eV, and their lifetimes, which would smooth peaks and dips, are left out.", "A reflectance is a flat surface's at normal incidence, and the colour is that of its mirror reflection in daylight. They and ε are means over polarisations. The film is free-standing and has that mean ε, and the sunlight is AM1.5G. The sphere is far smaller than the wavelength, and a value for a range is a mean over photon energy. The dip is the lowest clear local minimum from 390 to 750 nm, and its place is only rough.", "These are the figures of the magnetic order that is given, and can change much with that order. The plasma energy and colour can be far off if the moments are false.", "The lowest plasmon is taken as the first energy at which ε₁ rises through zero with an ε₂ under 2, or under 5 if that zero is sharp. The strongest peak of energy loss can lie far higher. Over 8 eV ε₁ often grazes zero, so the plasmon can be many eV wide, and another zero could have counted. Its energy hasn't been tested against measurement.", "The remaining notes are on the crystal's structure and ground state.", "r²SCAN puts the magnetic metals Cr, Fe and Co too low in energy beside many of their compounds, so one that has been made can seem unstable, most of all where that element is among its competing phases.", "r²SCAN can give a metal moments that are too large, or that the real one lacks, and can choose the wrong order."], "values": {"unscreened_plasma_energy_of_free_electrons_eV": 2.68, "least_unscreened_plasma_energy_over_polarisations_eV": 2.02, "polarisation_of_plasmon_and_onset": "across c", "lowest_plasmon_eV": 18.66, "interband_onset_eV": null, "reflectance_percent": {"450 nm": 56, "550 nm": 52, "633 nm": 54, "650 nm": 55}, "permittivity_at_633_nm": {"ε1": 3.4, "ε2": 22}, "dip_in_reflectance": {"wavelength_nm": 580, "reflectance_percent": 51}, "interband_ε2": {"0.5 eV": 60, "0.75 eV": 43, "1 eV": 41, "1.25 eV": 35, "1.5 eV": 29, "2 eV": 21, "3 eV": 20, "5 eV": 8.4}, "colour_CIELAB": {"L*": 78, "a*": 0, "b*": -4, "C*": 4}, "sunlight_absorbed_by_an_opaque_piece_percent": 42, "daylight_through_a_10_nm_film_percent": 19, "width_of_hyperbolic_range_eV": 0.0, "absorption_of_a_small_sphere_in_water_um2_per_um3": {"400 to 700 nm": 11, "700 to 1350 nm": 4.0}, "mean_interband_ε2_from_800_to_2500_nm": 40}, "structure": {"cell": {"a": 4.194, "c": 12.006}, "sites": [["V", "4c", 0, 0.5, 0], ["V", "4e", 0, 0, 0.1302], ["Fe", "4d", 0, 0.5, 0.25], ["Al", "4e", 0, 0, 0.368]], "relaxed_in": "r²SCAN", "starting_structure": "a calculated one from the Alexandria database"}, "ground_state": {"method": "r²SCAN", "program": "dft", "energy_above_hull_meV_per_atom": 59, "magnetic_order": "ferrimagnetic"}, "notes_on_the_results": {"notes": ["The free electrons' plasma energy is 2.68 eV (3.0 across c and 2.0 along c). The plasmon is given for light polarised across c, where the crystal conducts best. That polarisation's ε₁ first rises through zero at 0.46 eV, but with an ε₂ of 72 that is too damped to count as a plasmon. The lowest zero that is sharp, or has little loss, is the plasmon at 18.66 eV.", "For light polarised across c, the ε₂ of the transitions between bands is already over 1 at 0.3 eV, the lowest energy that is looked at, so no onset is given. A clear window, in which it stays under 1 just above the plasmon, is looked for only where the plasmon lies under 5 eV.", "At 633 nm, depending on the polarisation, it reflects 54% across c and 52% along c, a contrast of 2 points.", "The absorption of a small sphere of it in water has no strong, clear peak between 0.5 and 5 eV, but rises to 63 μm² per μm³ by 5 eV. The sphere's plasmon needs ε₁ near −3.5 and a small ε₂.", "From 2.60 eV to 2.79 eV, ε₁ is negative for one polarisation and positive for another, and that is the widest of several such stretches. But to count as hyperbolic it has to be larger in size than ε₂ in both, and no such range is 0.05 eV wide. Within that stretch it comes nearest at 2.72 eV, where ε is 0.82 + 22i across c and −1.6 + 26i along c."]}, "run_times": {"this_property": ["r²SCAN single point with independent-particle optics (8 atoms, 800 k-points, 400-point k-mesh for the optics, 113 bands, k·p interpolation between the k-points, spin-polarised): 1.8 min on 4 vCPUs (AMD EPYC)."]}}